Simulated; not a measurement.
{"what": "The passage of one Li atom through monolayer 1H-WSe₂ with no defect, at 6% biaxial tension.", "series": ["Metals through monolayer 1H-WSe₂ with no defect, at 6% biaxial tension (the metal changes)", "Li through monolayer 1H-WSe₂ with no defect, under biaxial tension (the strain changes)"], "method": "Plane-wave PAW DFT in our DFT code, with a smooth cutoff about 450 eV, Gaussian smearing of 0.01 eV, a dipole correction and a search for lower electronic states at each minimum and top. Structures, and every value that names no other method, are from r²SCAN+rVV10 on Γ alone, at its own lattice constant. The values of HSE06+rVV10, rev-vdW-DF2, RPBE are single points at those structures, and not their own minima or saddles. HSE06's rVV10 has our DFT code's own fitted damping. RPBE has no dispersion. Each value under energies includes the change that r²SCAN+rVV10 gave on a Γ-centred 3×3 k-mesh. The periodic cell is neutral, with one guest, and the sheet free-standing, with no substrate, metal film or field. Energies are static, with no zero-point or thermal terms, and with collinear spin and no spin–orbit coupling.", "search": "The learned potential PET-MAD-S 1.6 proposed the structures: it dropped the atom on up to ten spots of each face (or of one, where they're alike) and put it at 16 random places in the sheet, all within 2.6 Å of the cell's middle, and relaxed 5 ways through, of which 2 had their minima relaxed in DFT. The minima and tops given here were then relaxed in r²SCAN+rVV10, with every atom free and the cell fixed, the tops by a climbing elastic band. The atom was also dropped on any of the usual sites that those lacked in r²SCAN+rVV10 itself. The path is the lowest over all those hops, which may be joined through copies by symmetry. Hops that looked far lower than the highest weren't climbed. No path was tried on which the atom stays behind in place of one of the sheet's, so a lower route may exist.", "lab_check": "The barriers are unchecked, as we found no measured one for a metal's passage through a known opening. Against related measurements, mostly on supported sheets or bulk crystals, r²SCAN+rVV10 missed two of our marks. Taking a top under the free atom's energy plus 0.3 eV as passable, it gave 4 of 5 reported outcomes (3 of them inferred with DFT's help), but not the only one that was blocked, Au at bilayer silica. For K on graphene it gave a binding 46% (0.46 eV) stronger, and a height just over 7% lower, than those on graphite, against marks of 25% and 7%. It met our marks on 6 bond lengths in graphene's holes (1.2% off on average; 4 are EXAFS fits of N-doped carbon powders) and on adatoms' sites and magnetism (5 of 6 right, but not Co's site).", "known_errors": "The search can miss a lower path or minimum. A second one, with other random starts and twice the effort, moved 5 of 58 random cases' barriers by over 0.1 eV: one down by 0.4 eV (53%), and four up by 8 to 14%. Another learned potential led DFT to a barrier over 0.1 eV lower in 2 of 27 (by 4 to 5%), and to such a deeper minimum in 1 of 28 (by 7% of its binding). Cells about twice as large moved 10 barriers by 0.05 eV on average (1.5% of their mean, but 45% of the smallest), and their binding energies by up to 7%, though the cases that depend most on the k-mesh weren't among them. In 4 cases VASP, on the same structures, differed by up to 0.02 eV in the barrier (at most 8%) and up to 0.13 eV in the binding energy (29% of that one).", "definitions": "A minimum counts if the guest has pulled none of the sheet's atoms from its place, or else only where no other was found. A landing is the lowest such one that an atom dropped from that side relaxed into, which can lie within the sheet, or at which the proposed paths stopped at over 2.2 Å from the middle on that side, if the way from there has the same top. A barrier is the path's top over that landing, so it leaves out the energy to get away again afterwards. The binding energy is the free atom's and the empty sheet's, less that of the deepest minimum that counts, which needn't lie on the path. A height is over the sheet's middle plane, as that lies about the atom. The solid metal is bcc Li.", "empty_sheet": {"cell": "W27Se54", "unstrained_lattice_constant_A": 3.299, "faces_are_alike": true, "widest_straight_channel_radius_to_the_nuclei_A": 2.02, "cell_moment_muB": {"r²SCAN+rVV10": 0.0, "HSE06+rVV10": 0.0, "rev-vdW-DF2": 0.0, "RPBE": 0.0}, "highest_filled_and_lowest_empty_level_from_the_upper_vacuum_eV": {"r²SCAN+rVV10": [-5.33, -4.56], "HSE06+rVV10": [-5.57, -4.47]}}, "free_atom_moment_muB": {"r²SCAN+rVV10": 1.0, "HSE06+rVV10": 1.0, "rev-vdW-DF2": 1.0, "RPBE": 1.0}, "energies": {"barrier_from_above_eV": {"r²SCAN+rVV10": 2.2, "HSE06+rVV10": 1.99, "rev-vdW-DF2": 2.39, "RPBE": 2.25}, "binding_energy_eV": {"r²SCAN+rVV10": 2.1, "HSE06+rVV10": 2.15, "rev-vdW-DF2": 1.88, "RPBE": 1.55}, "top_over_the_free_atom_eV": {"r²SCAN+rVV10": 0.1, "HSE06+rVV10": -0.17, "rev-vdW-DF2": 0.51, "RPBE": 0.7}, "deepest_minimum_over_the_solid_metal_eV": {"r²SCAN+rVV10": -0.48}, "top_over_the_solid_metal_eV": {"r²SCAN+rVV10": 1.72}}, "agreement": {"barrier_from_above": "The 4 functionals span 0.40 eV (18% of r²SCAN+rVV10's value), and agree on the sign.", "binding_energy": "The 4 functionals span 0.60 eV (29% of r²SCAN+rVV10's value), and agree on the sign.", "top_over_the_free_atom": "The 4 functionals span 0.87 eV (870% of r²SCAN+rVV10's value), and differ in sign."}, "rates": {"about": "log₁₀ of the passages a second of an atom at the upper landing, by Arrhenius's law with an assumed, and not calculated, attempt frequency of 10¹³ per second. It leaves out getting away on the far side, and the atom's leaving by easier ways.", "at_100_C": {"r²SCAN+rVV10": -16.7, "HSE06+rVV10": -13.9, "rev-vdW-DF2": -19.3, "RPBE": -17.4, "spread_in_decades": 5.4}, "at_400_C": {"r²SCAN+rVV10": -3.5, "HSE06+rVV10": -1.9, "rev-vdW-DF2": -4.9, "RPBE": -3.8, "spread_in_decades": 3.0}}, "landing_from_above": {"height_A": 3.02, "nearest_neighbours_A": {"Se": [2.52, 2.52, 2.52], "W": [3.02]}, "guest_hirshfeld_moment_muB": 0.0, "guest_bader_charge_e": 0.9, "largest_move_of_a_sheet_atom_A": 0.04, "cell_moment_muB": {"r²SCAN+rVV10": 1.0, "HSE06+rVV10": 1.0, "rev-vdW-DF2": 1.0, "RPBE": 1.0}, "about_the_moments": "On the finer k-mesh r²SCAN+rVV10 gives the cell 0.56 μB, so these moments, and the splitting of any levels, come partly from the coarser one.", "highest_filled_and_lowest_empty_level_from_the_upper_vacuum_eV": {"r²SCAN+rVV10": [-4.31, -4.21], "HSE06+rVV10": [-4.43, -4.15]}}, "top_of_the_path": {"height_A": 0.41, "nearest_neighbours_A": {"Se": [2.36, 2.4, 2.4], "W": [2.39, 2.39, 2.41]}, "guest_hirshfeld_moment_muB": 0.03, "guest_bader_charge_e": 0.82, "largest_move_of_a_sheet_atom_A": 0.34, "cell_moment_muB": {"r²SCAN+rVV10": 1.0, "HSE06+rVV10": 1.0, "rev-vdW-DF2": 1.0, "RPBE": 1.0}, "highest_filled_and_lowest_empty_level_from_the_upper_vacuum_eV": {"r²SCAN+rVV10": [-5.36, -4.61], "HSE06+rVV10": [-5.61, -4.48]}, "energy_of_bending_the_sheet_alone_eV": 1.73}, "path": {"about": "From above to below, in r²SCAN+rVV10, without the finer mesh. Energies count from the landing from above, and the images' include the smearing's entropy.", "steps": [{"minimum_eV": 0.0, "height_A": 3.02, "nearest_neighbours_A": {"Se": [2.52, 2.52, 2.52], "W": [3.02]}}, {"hop": "not climbed, as it looked far lower than the highest"}, {"minimum_eV": 0.17, "height_A": 3.08, "nearest_neighbours_A": {"Se": [2.53, 2.54, 2.54]}}, {"hop": "climbed", "top_eV": 2.28, "images_height_A": [3.08, 2.37, 1.7, 1.07, 0.41, -0.0], "images_eV": [0.17, 0.46, 1.19, 2.01, 2.28, 2.24], "images_cell_moment_muB": [1.0, 1.0, 1.0, 1.0, 1.0, 3.0]}, {"minimum_eV": 2.24, "height_A": -0.0, "nearest_neighbours_A": {"W": [2.38, 2.38, 2.38], "Se": [2.54, 2.54, 2.54, 2.55, 2.55, 2.55]}}, {"hop": "a copy of another by symmetry", "top_eV": 2.28, "images_height_A": [0.0, -0.41, -1.07, -1.7, -2.37, -3.08], "images_eV": [2.24, 2.28, 2.01, 1.19, 0.46, 0.17], "images_cell_moment_muB": [3.0, 1.0, 1.0, 1.0, 1.0, 1.0]}, {"minimum_eV": 0.17, "height_A": -3.08, "nearest_neighbours_A": {"Se": [2.53, 2.54, 2.54]}}, {"hop": "not climbed, as it looked far lower than the highest"}, {"minimum_eV": 0.0, "height_A": -3.02, "nearest_neighbours_A": {"Se": [2.52, 2.52, 2.52], "W": [3.02]}}], "higher_paths_tops_eV": [2.4]}, "structures": {"about": "Cartesian positions in Å, from r²SCAN+rVV10, of the guest and of 24 of the sheet's atoms about its way.", "cell": [[15.737, 9.086, 0.0], [-15.737, 9.086, 0.0], [0.0, 0.0, 17.0]], "empty": ["W 3.50 2.02 0.00", "Se -3.50 4.04 1.60", "Se -3.50 4.04 -1.60", "W 0.00 2.02 0.00", "Se 1.75 1.01 1.60", "Se 1.75 1.01 -1.60", "W -1.75 5.05 0.00", "Se 0.00 4.04 1.60", "Se 0.00 4.04 -1.60", "W 0.00 -4.04 0.00", "W -1.75 -1.01 0.00", "Se 0.00 -2.02 1.60", "Se 0.00 -2.02 -1.60", "W 1.75 -1.01 0.00", "Se 3.50 -2.02 1.60", "Se 3.50 -2.02 -1.60", "W -5.25 -1.01 0.00", "Se -3.50 -2.02 1.60", "Se -3.50 -2.02 -1.60", "Se -5.25 1.01 1.60", "Se -5.25 1.01 -1.60", "W -3.50 2.02 0.00", "Se -1.75 1.01 1.60", "Se -1.75 1.01 -1.60"], "landing_from_above": ["Li -1.75 -1.01 3.04", "W 3.51 2.03 0.00", "Se -3.51 4.05 1.60", "Se -3.50 4.04 -1.60", "W 0.03 2.03 0.01", "Se 1.77 1.02 1.61", "Se 1.76 1.02 -1.60", "W -1.75 5.04 0.00", "Se 0.01 4.05 1.60", "Se 0.01 4.04 -1.60", "W -0.01 -4.07 0.01", "W -1.75 -1.01 0.01", "Se 0.04 -2.04 1.60", "Se 0.00 -2.02 -1.57", "W 1.77 -0.99 0.01", "Se 3.52 -2.02 1.60", "Se 3.50 -2.01 -1.60", "W -5.27 -0.99 0.01", "Se -3.53 -2.04 1.59", "Se -3.50 -2.02 -1.57", "Se -5.27 1.02 1.61", "Se -5.26 1.02 -1.60", "W -3.52 2.03 0.01", "Se -1.75 1.05 1.59", "Se -1.75 1.02 -1.57"], "top_of_the_path": ["Li -0.03 0.01 0.46", "W 3.53 2.04 0.01", "Se -3.50 4.06 1.60", "Se -3.49 4.04 -1.60", "W 0.02 2.36 0.03", "Se 1.81 1.04 1.61", "Se 1.74 1.01 -1.50", "W -1.74 5.10 0.00", "Se 0.01 4.24 1.68", "Se 0.00 4.20 -1.66", "W 0.00 -4.08 0.01", "W -2.04 -1.19 0.03", "Se 0.00 -2.09 1.61", "Se 0.00 -2.01 -1.50", "W 2.02 -1.17 0.02", "Se 3.66 -2.11 1.67", "Se 3.63 -2.10 -1.66", "W -5.29 -1.04 0.00", "Se -3.67 -2.12 1.68", "Se -3.64 -2.11 -1.66", "Se -5.27 1.00 1.60", "Se -5.25 1.00 -1.60", "W -3.53 2.04 0.01", "Se -1.80 1.04 1.62", "Se -1.71 0.99 -1.48"]}, "run_times": ["relaxation with r²SCAN+rVV10 in our DFT code (3 atoms): 8 s on 8 vCPUs (AMD EPYC).", "starting structures, relaxed by the learned potential PET-MAD-S 1.6 (81 atoms): 40 s on 4 vCPUs (AMD EPYC).", "r²SCAN+rVV10 relaxations in our DFT code, with searches for lower electronic states, 9 runs (81 to 82 atoms): 154 to 1,539 s each on 16 vCPUs (AMD EPYC, Intel Xeon).", "a search for resting places and paths, by the learned potential PET-MAD-S 1.6 (82 atoms): 833 s on 8 vCPUs (AMD EPYC).", "r²SCAN+rVV10 climbing elastic band in our DFT code, with a search for lower electronic states at its top, 2 runs (82 atoms): 1,717 to 3,411 s each on 16 vCPUs (AMD EPYC, Intel Xeon).", "single points in our DFT code, with searches for lower electronic states, by r²SCAN+rVV10, rev-vdW-DF2, RPBE, 4 runs (1 to 82 atoms): 48 to 1,752 s each on 16 vCPUs (AMD EPYC, Intel Xeon).", "HSE06+rVV10 single point in our DFT code, started from r²SCAN+rVV10's, with searches for lower electronic states, 2 runs (82 atoms): 49 to 78 s each on one H100.", "single points in our DFT code, with searches for lower electronic states, by r²SCAN+rVV10 (81 atoms): 433 s on 16 vCPUs (AMD EPYC).", "HSE06+rVV10 single point in our DFT code, started from r²SCAN+rVV10's, with searches for lower electronic states, 2 runs (1 to 81 atoms): 12 to 50 s each on one H200.", "r²SCAN+rVV10 relaxation of the solid metal in our DFT code (1 atoms): 15 s on 8 vCPUs (AMD EPYC)."]}